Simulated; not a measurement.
{"formula": "YbSe", "space_group": "Fm-3m", "property": "relaxed structure and ground state", "method": {"name": "PBEsol", "program": "VASP 6.6.1", "in_general": "The crystal is relaxed with density functional theory in VASP, a plane-wave PAW code, using PBEsol, a GGA functional, with spin. DFT starts from a learned potential's guess (PET-MAD or PET-OMat) where that lies near the starting structure, and from the starting structure too where the guess goes far. A few collinear magnetic orders are tried wherever a moment survives, and the relaxation keeps the starting symmetry unless such an order lowers it. All this is at 0 K, for perfectly ordered crystals, without zero-point energy, spin–orbit coupling, a Hubbard U or long-range dispersion forces. VASP gives the energies, forces and stresses, and our own optimiser moves the atoms and the cell, with the stress corrected for the finite cutoff."}, "caution": "Some of these results are doubtful; see the notes after them.", "structure": {"cell": {"a": 5.722}, "sites": [["Yb", "4a", 0, 0, 0], ["Se", "4b", 0.5, 0.5, 0.5]], "relaxed_in": "PBEsol", "starting_structure": "a measured one from the Crystallography Open Database", "before_relaxation": {"space_group": "Fm-3m", "cell": {"a": 5.867}, "sites": [["Yb", "4a", 0, 0, 0], ["Se", "4b", 0.5, 0.5, 0.5]]}}, "values": {"volume_Å3_per_atom": 23.41, "density_g_per_cm3": 8.94, "formation_energy_eV_per_atom": -1.986, "band_gap_eV": 0.0, "magnetic_order": "none"}, "measured": ["Measured at an unlisted temperature: a = 5.867 Å (Wyckoff, Crystal Structures, volume 1, 1963; COD 9008774). The relaxed volume is 7.2% smaller."], "notes_on_the_results": {"notes": ["Relaxed YbSe: space group Fm-3m, 2 atoms in the primitive cell, 23.41 Å³ per atom, 8.94 g/cm³", "Neighbours: Yb has 6 Se at 2.86 Å [YbSe₆ octahedron]. Se has 6 Yb at 2.86 Å.", "Formation energy: −1.986 eV per atom, from fcc Yb (space group Fm-3m) and trigonal Se (space group P3_121).", "Magnetism: no moments. No lower state came from starting with parallel spins.", "Band gap (PBEsol): none, as the valence and conduction bands overlap, by at least 0.19 eV. The density of states at the Fermi level, averaged over about 0.1 eV, is 0.55 per eV per atom. But PBEsol puts ytterbium's filled 4f states too high, which often closes a gap. The electrons here nearly fill whole bands, so the real crystal may well be a semiconductor."], "on_the_method": {"caveats": ["The density of states at the Fermi level, averaged over about 0.1 eV, is 0.55 per eV per atom. But PBEsol puts ytterbium's filled 4f states too high, which often closes a gap."]}}, "run_times": {"this_calculation": ["VASP, PBEsol single point, 3 runs (2 atoms, light settings): from 9 s (1,024 k-points) to 13 s (1,024 k-points, spin-polarised) on 16 vCPUs (Intel Xeon), summing to 33 s.", "The learned potential PET-OMat, finite-difference Hessian to precondition DFT's relaxation, 2 runs (2 atoms): 7 to 8 s each on 4 vCPUs (AMD EPYC).", "VASP, PBEsol relaxation, 2 runs (2 atoms): 33 s (13×13×13 k-mesh, 3 steps) and 46 s (1,024 k-points, 5 steps) on 16 vCPUs.", "VASP, PBEsol single point with band energies (2 atoms, 1,024 k-points, bands at 96 k-points): 15 s on 16 vCPUs (AMD EPYC).", "Together these used 35 vCPU-minutes."]}}